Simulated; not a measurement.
{"molecule": "Pd(allyl)2", "what": "The cross section and rate for the ionisation of bis(allyl)palladium by electrons, with its polarisability, in the gas", "formula": "C6H10Pd", "ligands": {"allyl": "allyl"}, "about": "Each species is calculated as one molecule in vacuum, in its lowest form found. Molecules are chosen to fill series, and some have never been made.", "series": ["The ions of M(allyl)2, in the gas", "The ions of Pd(allyl)X, in the gas", "The ions of PdX2, in the gas", "The ions of PdCp₂₋ₙ(allyl)ₙ, in the gas", "The ions of Pd(allyl)₂₋ₙHₙ, in the gas", "The ions of Pd(allyl)₂₋ₙFₙ, in the gas", "The ions of Pd(allyl)₂₋ₙ(OH)ₙ, in the gas"], "method": {"structure": "The lowest form found of the neutral, a singlet, from starts that the learned potential OrbMol-v2 proposed. It was relaxed in ωB97X-D3(BJ), in PySCF.", "cross_section": "The binary-encounter-Bethe (BEB) model of Kim and Rudd (Phys. Rev. A 50, 3954), a formula with no fitted constant, on the binding and kinetic energies of Hartree–Fock orbitals from PySCF 2.15.1. Those are in def2-TZVP. The level with the largest share (100%) of the orbital that ωB97X-D3(BJ)'s ion lacks is moved to ωB97M-V's vertical ionisation energy, as is any that lies above that, and the others keep Hartree–Fock's energies, which are often too deep. The rates depend strongly on those levels, so they're rougher than the peak. It's the total over all the ions that a collision gives, but leaves out excitation followed by autoionisation. Orbitals of like energies are listed together. Atoms beyond Ne have that basis uncontracted, and SBKJC core potentials, after Huo and Kim (Chem. Phys. Lett. 319, 576). Ionisation from those cores is left out.", "on_G₀W₀'s_levels": "The same sum, on ωB97X-D3(BJ)'s orbitals in that basis, with their binding energies from PySCF's G₀W₀ (density-fitted, by analytic continuation), and with no level moved. Each estimates a band of the photoelectron spectrum, without spin–orbit coupling, though beyond about 20 eV a real band often breaks up into satellites. Levels that DFT puts deeper than 40 eV only keep DFT's energies, and are marked so. A level's make-up is Löwdin's, in the free atoms' orbitals.", "dipole_and_polarisability": "ωB97M-V without its VV10 term, in PySCF, with all electrons in x2c-TZVPPall and diffuse functions. The polarisability is the electronic part alone, from the dipole in small static fields."}, "checks_against_measurements": ["On 1 measured peak cross section of a transition metal's compound, BEB on Hartree–Fock's levels is off by 0.30 Å² (2.0%), but that is too few to judge. BEB on G₀W₀'s levels is off by 9.7%.", "The rates, and the cross sections away from the peak, aren't checked.", "On 23 measured first photoelectron bands of transition metals' compounds (mostly closed shells), G₀W₀ is off by a mean of 0.25 eV (2.6%) and at most 0.7 eV, which passes the limit of 5% that was set beforehand. Their deeper levels aren't checked.", "On 16 measured polarisabilities (of hydrides, halides, three metallocenes and OsO4), ωB97M-V is off by a mean of 0.31 Å³ (3.6%), which passes the limit of 6% that was set beforehand, as do its trends. It had no case like this one, so this counts as unchecked."], "doubts": ["Some of these results are doubtful; see the notes after them."], "vertical_ionisation_energy_eV": {"ωB97M-V": 7.7, "PBE0-D3(BJ)": 7.61, "r²SCAN-D4": 7.59, "B2GP-PLYP-D3(BJ)": 7.84, "CCSD(T)": 7.74}, "Hartree–Fock_orbitals_[binding_eV,kinetic_eV,electrons]": [[7.6, 28.2, 2, "moved to the ionisation energy"], [10.3, 63.9, 2], [11.2, 52.8, 2], [11.3, 30.0, 2], [11.8, 79.2, 4], [12.1, 81.0, 2], [13.0, 34.8, 2], [14.3, 30.7, 4], [14.7, 33.8, 2], [15.2, 37.2, 2], [16.1, 32.2, 4], [17.6, 27.8, 2], [18.2, 31.0, 2], [20.7, 32.6, 4], [24.9, 38.1, 4], [29.4, 39.7, 4], [68.9, 70.4, 6], [108.3, 44.8, 2], [305.8, 435.9, 12]], "BEB_cross_section_Å²": {"8 eV": 0.0773, "10 eV": 0.624, "12 eV": 1.39, "15 eV": 3.4, "20 eV": 7.51, "30 eV": 13.6, "50 eV": 18.8, "70 eV": 20.0, "100 eV": 19.6, "200 eV": 15.8, "500 eV": 9.41, "1000 eV": 5.74}, "its_peak": {"eV": 76, "Å²": 20.0}, "BEB_rate_coefficient_for_Maxwellian_electrons_m³_per_s": {"kT = 2 eV": {"value": 8.4e-16, "with_the_methods'_highest_and_lowest_ionisation_energies": [7.9e-16, 8.9e-16]}, "kT = 3 eV": {"value": 5.3e-15, "with_the_methods'_highest_and_lowest_ionisation_energies": [5.1e-15, 5.5e-15]}, "kT = 5 eV": {"value": 2.9e-14, "with_the_methods'_highest_and_lowest_ionisation_energies": [2.9e-14, 3e-14]}, "kT = 10 eV": {"value": 1.4e-13, "with_the_methods'_highest_and_lowest_ionisation_energies": [1.4e-13, 1.4e-13]}}, "on_G₀W₀'s_levels": {"G₀W₀_levels_[binding_eV,kinetic_eV,electrons,make-up]": [[7.7, 29.9, 2, "96% C 2p"], [8.6, 69.9, 2, "74% Pd 4d"], [9.1, 81.8, 2, "94% Pd 4d"], [9.4, 80.7, 2, "91% Pd 4d"], [9.7, 74.4, 2, "86% Pd 4d"], [10.7, 54.4, 2, "48% C 2p, 47% Pd 4d"], [10.8, 31.5, 2, "89% C 2p"], [12.0, 30.9, 2, "70% C 2p, 24% H 1s"], [13.2, 31.4, 4, "63% C 2p, 34% H 1s"], [13.5, 35.6, 4, "57% C 2p, 23% H 1s"], [14.7, 32.2, 4, "69% C 2p, 24% H 1s"], [16.1, 28.3, 2, "65% C 2p, 27% H 1s"], [16.4, 30.2, 2, "57% C 2p, 25% H 1s"], [18.5, 33.2, 4, "36% C 2p, 32% H 1s"], [21.6, 39.1, 4, "48% C 2s, 24% C 2p"], [25.1, 40.4, 4, "66% C 2s"], [60.3, 70.8, 6, "99% Pd 4p", "DFT's"], [95.6, 45.4, 2, "97% Pd 4s", "DFT's"], [279.9, 435.5, 12, "99% C 1s", "DFT's"]], "BEB_cross_section_Å²": {"8 eV": 0.0771, "10 eV": 0.911, "12 eV": 2.36, "15 eV": 5.2, "20 eV": 10.3, "30 eV": 17.4, "50 eV": 22.9, "70 eV": 23.9, "100 eV": 23.2, "200 eV": 18.4, "500 eV": 10.9, "1000 eV": 6.6}, "its_peak": {"eV": 72, "Å²": 23.9}, "BEB_rate_coefficient_for_Maxwellian_electrons_m³_per_s": {"kT = 2 eV": 1.3e-15, "kT = 3 eV": 7.7e-15, "kT = 5 eV": 4.1e-14, "kT = 10 eV": 1.8e-13}, "agreement": "Its first level, at 7.69 eV, is within 1% of ωB97M-V's vertical ionisation energy. Its peak is 19% above that on Hartree–Fock's levels, and its rate at kT = 3 eV is 46% above theirs."}, "in_ωB97M-V": {"dipole_moment_D": 0.0, "mean_polarisability_Å³": 16.4}, "atoms_in_ωB97X-D3(BJ)_Å": "Pd 0.000 0.000 0.000; C -1.648 -0.012 -1.401; C -1.599 1.220 -0.708; C -1.605 1.268 0.705; H -2.250 -0.837 -1.004; H -1.491 -0.020 -2.483; H -1.260 2.108 -1.254; H -2.203 0.546 1.273; H -1.416 2.221 1.206; C 1.650 0.013 1.400; C 1.599 -1.219 0.708; C 1.603 -1.270 -0.705; H 1.495 0.023 2.481; H 2.252 0.838 1.000; H 1.260 -2.107 1.257; H 2.202 -0.550 -1.275; H 1.412 -2.224 -1.203", "notes_on_the_results": {"doubts": ["In the reference determinant of B2GP-PLYP-D3(BJ), Pd(allyl)2⁺ at the neutral's structure is a mixture of spins (⟨S²⟩ is 0.95, against 0.75 for a pure doublet), which makes B2GP-PLYP-D3(BJ) less sure."]}, "run_times": ["ωB97X-D3(BJ) relaxations of a neutral species, with its vibrations, and its single points in four functionals and with spin–orbit coupling, and its ions at that structure, its Hartree–Fock orbitals and its dipole in small fields, in PySCF (17 atoms): 925 s on 8 vCPUs (AMD EPYC).", "ωB97X-D3(BJ) single points of a neutral and its cation, with the neutral's Hartree–Fock orbitals and G0W0 levels, in PySCF (17 atoms): 262 s on 8 vCPUs (AMD EPYC)."]}